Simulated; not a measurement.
{"stack_from_the_bottom_up": "Cu(111) | about 3 N atoms per nm² | Cu(111)", "subject": "The electrical resistance and the adhesion of a join that holds foreign atoms, such as an etch, a precursor or the air leaves, as at the floor of a via in a chip's wiring.", "series": ["Conductors on both sides of about 3 N atoms per nm² (what changes is the conductor)", "N between two crystals of Cu(111) (what changes is its amount)", "About 3 foreign atoms per nm² between two crystals of Cu(111) (what changes is their element)"], "method": {"structure": "Plane-wave PAW r²SCAN in our DFT code, at 0 K, with a smooth cutoff centred on 510 eV and no spin–orbit coupling. The slab has 122 atoms and 66 Å², with vacuum beyond it and a dipole correction. Its crystals share one plane lattice, at which each bulk was relaxed along the normal. Each lead's outer planes keep that bulk's spacing, and the upper ones move as one block. The rest was relaxed with 12 k-points in the plane and 0.2 eV of Gaussian smearing, without spin.", "search": "The learned potentials PET-MAD-XS and PET-MAD proposed forms, in 720 relaxations and short anneals. Those varied each crystal's translation and twin, the foreign atoms' places, and the number of each lead's atoms at its face (by whole formula units), which come from or go to its bulk. 4 of 4 independent searches ended within 0.01 J/m² of PET-MAD's lowest. r²SCAN relaxed 15 forms, and the lowest that kept both leads' crystals whole is given, whose start PET-MAD had put 0.02 J/m² over its own. The faces, their orientation and the repeat were chosen, and the foreign atoms were kept at the join and from forming a gas's molecules, so their loss wasn't tried.", "resistance": "Landauer transmission at zero bias between two semi-infinite perfect crystals, from plane-wave PAW DFT in our DFT code, in r²SCAN, PBEsol and LAK (the meta-GGA of Lebeda, Aschebrock and Kümmel), all on one structure. The junction's potential comes from a slab of 242 atoms, with about 15 Å or more of each crystal, k-points that span 38 Å or more, a Gaussian smearing of 0.1 eV and no search for lower electronic states. Each crystal's potential comes from a bulk run of its own. The plane waves fade out smoothly around 510 eV in r²SCAN, 480 eV in PBEsol and 570 eV in LAK. The conductance per area, G, is averaged over the electrons' energies at 300 K, with the atoms at rest, and is summed over 74 inequivalent k-points in r²SCAN, on a fixed mesh of 12×12. With G₁ and G₂ the perfect crystals' ballistic conductances, the specific resistance is 1/G − (1/G₁ + 1/G₂)/2, a formula that takes the arriving electrons' directions to be randomised. 1 fΩ m² is 10⁻¹⁵ Ω m².", "adhesion": "The work of separation is the least that was found for a cut at the join, with the foreign atoms free to take any place on either face, so a fast crack may need more. The leads' atoms only relax after each such move, though that can rebuild a face. None comes from or goes to the bulk on parting, so the faces keep any vacancies of the join. The potentials relaxed 698 partings, and r²SCAN their best 6. Those came from two independent searches, whose works agreed within 0.01 J/m². They tried other places for the foreign atoms only in cuts that ran among them or within about a plane of the nearest, though then from any depth, and only relaxed the other cuts. Each half keeps the stack's plane lattice, and was shaken and relaxed by r²SCAN, with no other search for reconstructions. The energies are single points with 28 k-points and 0.15 eV of smearing, extrapolated to none, each with a search for lower electronic states, which tries other magnetic orders in r²SCAN only. PBEsol and RPBE use r²SCAN's structures, scaled evenly to their own mean volume of the two leads."}, "checks_and_errors": {"resistance": "This method missed its lab check. On sharp joins of 27 pairs of elemental metals, the main method differed from the resistances measured in cold, mostly sputtered multilayers by a factor of 1.8 on average, with 16 too high, and several off by over threefold. A magnet counted by a quarter of the sum of its two spins' resistances. Without the 4 pairs that mix most in those samples the mean factor was 1.6. Where two pairs' measurements differ by over 75%, it ordered them rightly 83% of the time. Through a layer of h-BN it was many orders of magnitude under the one measurement, whose transferred sheet may not have been in clean contact. We found no usable measurement for a conducting liner, a residue or a compound's join. As a second code, SIESTA with TBtrans repeated 88 of our smaller junctions in PBEsol, on the same structures and by the same formula. Of those, 53 had a liner or residue, and 81 were drawn at random. It gave no result on 2 more. It hadn't finished 2 more. Our DFT code's whole resistance differed from SIESTA's by a median 1.9%, and by at most 17%.", "adhesion": "Works of adhesion missed our lab check, on 12 similar pairs, nearly all with Cu. Clean cells at 0 K differed from the measurements, most of which were made hot, by 99% of their size on average (10 too high).", "our_tests_of_these_stacks": "In 12 stacks, longer leads with refined k-points moved the resistance by under 4%, but by 9% through graphene. In eight, denser k-points moved the work by under 1%. The structure is far less sure. Nearly tied forms have differed twofold in resistance. In ten such joins a repeat of 1.6 to 2 times the area, with nearly the same amount, changed the resistance by a median 11% and by up to 33%. It changed the work by a median 11% and by up to 43%, except that the weakest join's doubled. Those changes include any misses of the searches. In 12 drawn at random, a search of twice the effort from another seed ended over 0.01 J/m² lower twice and higher twice, by up to 0.09 J/m² (about 4% of a typical work). ", "limits": "A join with foreign atoms is in the lowest form that was found with the conductors' faces free to rearrange, and not as a process would leave it. Leads of one conductor are aligned or twinned, so their clean join has no ordinary grain boundary and little or no resistance, whereas two conductors' has its own. The repeat is too small for wide islands. Semilocal functionals can make an oxide or a halide conduct too well."}, "layers_in_r²SCAN": {"lower Cu": {"crystal": "fcc", "surface_cells": 12, "principal_strains_in_the_plane_percent": [0.0, 0.0], "strain_along_the_normal_percent": 0.0}, "N": {"atoms": {"N": 2}, "atoms_per_nm2": 3.0, "range_of_their_heights_A": 0.0}, "upper Cu": {"crystal": "fcc", "surface_cells": 12, "principal_strains_in_the_plane_percent": [0.0, 0.0], "strain_along_the_normal_percent": 0.0, "least_angle_between_its_closest_rows_and_those_of_the_crystal_below_deg": 0, "orientation": "the lower lead's"}, "the_conductor's_atoms_at_the_join_beyond_two_perfect_faces": 0}, "resistance": {"by_method": {"r²SCAN": {"specific_resistance_fOhm_m2": 0.542, "conductance_per_fOhm_m2": 0.6951, "perfect_crystal's_ballistic_conductance_per_fOhm_m2": 1.12, "percent_of_channels_reflected": 37.7, "change_in_the_resistance_on_every_other_k_point_percent": 3.5}, "PBEsol": {"specific_resistance_fOhm_m2": 0.532, "conductance_per_fOhm_m2": 0.6999, "perfect_crystal's_ballistic_conductance_per_fOhm_m2": 1.11, "percent_of_channels_reflected": 37.2, "change_in_the_resistance_on_every_other_k_point_percent": 3.6}, "LAK": {"specific_resistance_fOhm_m2": 0.56, "conductance_per_fOhm_m2": 0.6875, "perfect_crystal's_ballistic_conductance_per_fOhm_m2": 1.12, "percent_of_channels_reflected": 38.5, "change_in_the_resistance_on_every_other_k_point_percent": 2.6}}, "range_across_methods_as_percent_of_their_mean": 5.1, "what_it_adds_to_a_via_of_10_by_10_nm_in_r²SCAN_ohm": 5.42}, "adhesion": {"the weakest cut": {"work_of_separation_J_m2": {"r²SCAN": 2.88, "PBEsol": 3.02, "RPBE": 1.98}, "N_atoms_on_each_half": {"lower": 0, "upper": 2}, "outer_layers_of_each_relaxed_half_ending_at_its_face": {"lower": "12 Cu / 12 Cu / 12 Cu", "upper": "12 Cu / 11 Cu / 2 N + 1 Cu"}, "work_functions_of_the_parted_faces_in_r²SCAN_eV": {"lower half": 4.85, "upper half": 5.15}}}, "other_low_forms": [{"r²SCAN_energy_over_the_given_form_J_m2": 0.013, "r²SCAN_specific_resistance_fOhm_m2": 0.573}, {"upper_lead's_orientation": "turned by 180° about the normal from the given form's", "r²SCAN_energy_over_the_given_form_J_m2": 0.041, "r²SCAN_specific_resistance_fOhm_m2": 0.551}], "bonds_and_charges_in_r²SCAN": {"N": {"its_atoms": {"N": {"atoms": 2, "mean_bader_charge_e": -1.25}}, "their_neighbours": {"N-Cu": {"shortest_A": 1.92, "within_2.44_A": {"for_each_atom": 6.0, "mean_A": 1.92}}}, "the_leads'_atoms_that_it_touches_beyond_that_range": {"Cu": {"atoms": 12, "mean_bader_charge_e": 0.21}}}, "the leads' deeper relaxed planes": {"lower Cu": {"Cu": {"atoms": 24, "mean_bader_charge_e": 0.0}}, "upper Cu": {"Cu": {"atoms": 24, "mean_bader_charge_e": 0.0}}}, "net_bader_charge_e_per_nm2": {"N": -3.8}}, "notes": ["From the bottom up, the repeat's layers of atoms around the N are 12 Cu / 12 Cu / 2 N / 12 Cu / 12 Cu, with 2.1, 1.1, 1.1 and 2.1 Å between their mean heights. The plane there that the fewest bonds between the leads' atoms cross has 79% as many as in the lower crystal, counting a bond as fading from 2.6 to 2.91 Å."], "structure": {"about": "The relaxed slab. Its first 24 atoms and its next 24 are perfect crystal, which the lower and the upper lead continue.", "cell_A": [[8.7588, 0.0, 0.0], [-4.3794, 7.5854, 0.0], [0.0, 0.0, 32.0]], "atoms_A": [["Cu", -2.92, 5.057, 8.564], ["Cu", 1.46, 0.0, 8.564], ["Cu", 1.46, 2.528, 8.564], ["Cu", 1.46, 5.057, 8.564], ["Cu", 5.839, 0.0, 8.564], ["Cu", 5.839, 2.528, 8.564], ["Cu", -0.73, 3.793, 8.564], ["Cu", -0.73, 6.321, 8.564], ["Cu", 3.65, 1.264, 8.564], ["Cu", 3.65, 3.793, 8.564], ["Cu", 3.65, 6.321, 8.564], ["Cu", -0.73, 1.264, 8.564], ["Cu", -3.65, 6.321, 6.5], ["Cu", 0.73, 1.264, 6.5], ["Cu", 0.73, 3.793, 6.5], ["Cu", 0.73, 6.321, 6.5], ["Cu", 5.109, 1.264, 6.5], ["Cu", 5.109, 3.793, 6.5], ["Cu", -1.46, 5.057, 6.5], ["Cu", 2.92, 0.0, 6.5], ["Cu", 2.92, 2.528, 6.5], ["Cu", 2.92, 5.057, 6.5], ["Cu", 7.299, 0.0, 6.5], ["Cu", -1.46, 2.528, 6.5], ["Cu", 7.34, 0.002, 23.179], ["Cu", -1.418, 2.53, 23.179], ["Cu", -1.418, 5.059, 23.179], ["Cu", 2.961, 0.002, 23.179], ["Cu", 2.961, 2.53, 23.179], ["Cu", 2.961, 5.059, 23.179], ["Cu", -3.608, 6.323, 23.179], ["Cu", 0.771, 1.266, 23.179], ["Cu", 0.771, 3.794, 23.179], ["Cu", 0.771, 6.323, 23.179], ["Cu", 5.151, 1.266, 23.179], ["Cu", 5.151, 3.794, 23.179], ["Cu", 3.691, 6.323, 25.243], ["Cu", -0.689, 1.266, 25.243], ["Cu", -0.689, 3.794, 25.243], ["Cu", -0.689, 6.323, 25.243], ["Cu", 3.691, 1.266, 25.243], ["Cu", 3.691, 3.794, 25.243], ["Cu", -2.878, 5.059, 25.243], ["Cu", 1.501, 0.002, 25.243], ["Cu", 1.501, 2.53, 25.243], ["Cu", 1.501, 5.059, 25.243], ["Cu", 5.881, 0.002, 25.243], ["Cu", 5.881, 2.53, 25.243], ["Cu", -0.725, 1.265, 14.809], ["Cu", -0.747, 3.711, 14.732], ["Cu", -0.747, 6.404, 14.732], ["Cu", 3.655, 1.265, 14.809], ["Cu", 3.632, 3.711, 14.732], ["Cu", 3.632, 6.403, 14.732], ["Cu", 1.471, 0.031, 14.802], ["Cu", 1.472, 2.498, 14.802], ["Cu", 1.537, 5.057, 14.692], ["Cu", 5.851, 0.031, 14.802], ["Cu", 5.851, 2.498, 14.802], ["Cu", -2.842, 5.057, 14.691], ["Cu", -1.459, 2.525, 12.7], ["Cu", -1.434, 5.057, 12.667], ["Cu", 2.92, 0.004, 12.7], ["Cu", 2.92, 2.525, 12.7], ["Cu", 2.945, 5.057, 12.667], ["Cu", 7.3, 0.004, 12.7], ["Cu", 0.723, 1.264, 12.709], ["Cu", 0.753, 3.779, 12.673], ["Cu", 0.753, 6.335, 12.673], ["Cu", 5.102, 1.264, 12.709], ["Cu", 5.132, 3.779, 12.673], ["Cu", -3.626, 6.335, 12.673], ["Cu", -2.182, 3.792, 10.612], ["Cu", -2.182, 6.322, 10.612], ["Cu", 2.19, 1.264, 10.638], ["Cu", 2.197, 3.792, 10.612], ["Cu", 2.197, 6.322, 10.612], ["Cu", 6.57, 1.264, 10.638], ["Cu", 0.001, 2.526, 10.627], ["Cu", 0.01, 5.057, 10.62], ["Cu", 4.38, 0.002, 10.627], ["Cu", 4.38, 2.526, 10.627], ["Cu", 4.39, 5.057, 10.62], ["Cu", 0.001, 0.002, 10.627], ["Cu", 5.167, 3.711, 17.011], ["Cu", -3.592, 6.404, 17.011], ["Cu", 0.765, 1.265, 16.934], ["Cu", 0.788, 3.711, 17.011], ["Cu", 0.788, 6.404, 17.011], ["Cu", 5.144, 1.265, 16.934], ["Cu", -1.431, 2.498, 16.941], ["Cu", -1.497, 5.057, 17.052], ["Cu", 2.948, 0.031, 16.941], ["Cu", 2.948, 2.498, 16.941], ["Cu", 2.883, 5.058, 17.052], ["Cu", 7.328, 0.031, 16.941], ["Cu", 5.879, 2.526, 19.044], ["Cu", -2.905, 5.058, 19.077], ["Cu", 1.5, 0.005, 19.044], ["Cu", 1.5, 2.526, 19.044], ["Cu", 1.474, 5.058, 19.076], ["Cu", 5.879, 0.005, 19.044], ["Cu", -0.682, 1.265, 19.034], ["Cu", -0.712, 3.78, 19.07], ["Cu", -0.713, 6.336, 19.07], ["Cu", 3.697, 1.265, 19.034], ["Cu", 3.667, 3.78, 19.07], ["Cu", 3.667, 6.336, 19.07], ["Cu", 6.609, 1.266, 21.106], ["Cu", -2.156, 3.793, 21.131], ["Cu", -2.156, 6.324, 21.131], ["Cu", 2.23, 1.266, 21.106], ["Cu", 2.223, 3.793, 21.131], ["Cu", 2.223, 6.324, 21.131], ["Cu", 0.04, 0.004, 21.116], ["Cu", 0.04, 2.528, 21.116], ["Cu", 0.031, 5.058, 21.124], ["Cu", 4.42, 0.004, 21.116], ["Cu", 4.42, 2.528, 21.116], ["Cu", 4.41, 5.058, 21.124], ["N", 4.4, 5.058, 15.872], ["N", 0.02, 5.057, 15.872]]}, "run_times": ["r²SCAN relaxation of a bulk crystal, in our DFT code (1 atoms): 4 s on 8 vCPUs (AMD EPYC).", "r²SCAN relaxation of the bulk crystals on their common plane lattice, in our DFT code (1 atoms): 7 s on 8 vCPUs (AMD EPYC).", "search for the stack's forms with the learned potentials PET-MAD-XS and PET-MAD, 4 runs (122 atoms): 1,106 to 1,278 s each on 16 vCPUs (AMD EPYC, Intel Xeon).", "r²SCAN relaxation of the stack, in our DFT code, 15 runs (119 to 122 atoms): 16 to 26 s each on one H200.", "r²SCAN single point of a strained bulk crystal, in our DFT code (1 atoms): 9 s on 16 vCPUs (AMD EPYC).", "r²SCAN single point, in our DFT code, 5 runs (60 to 122 atoms): 32 to 58 s each on one H200.", "search for the weakest cut with the learned potentials PET-MAD-XS and PET-MAD, 2 runs (122 atoms): 168 to 207 s each on 16 vCPUs (AMD EPYC, Intel Xeon).", "r²SCAN relaxation of one of the parted halves, in our DFT code, 11 runs (60 to 62 atoms): 10 to 16 s each on one H200.", "r²SCAN relaxation of one of the parted halves, in our DFT code (61 atoms): 12 s on one H100.", "PBEsol relaxation of a bulk crystal, in our DFT code (1 atoms): 6 s on 8 vCPUs (AMD EPYC).", "PBEsol single point, in our DFT code, 3 runs (60 to 122 atoms): 19 to 33 s each on one H200.", "RPBE relaxation of a bulk crystal, in our DFT code (1 atoms): 6 s on 8 vCPUs (AMD EPYC).", "RPBE single point, in our DFT code, 3 runs (60 to 122 atoms): 19 to 27 s each on one H200.", "r²SCAN transmission in our DFT code, 3 runs (242 atoms): 104 to 107 s each on one H200.", "PBEsol transmission in our DFT code (242 atoms): 101 s on one H200.", "LAK transmission in our DFT code (242 atoms): 135 s on one H200."]}